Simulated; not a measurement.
{"formula": "C16H22O10Pb2", "space_group": "P-1", "property": "relaxed structure and formation energy", "method": {"name": "r²SCAN+rVV10", "program": "our DFT code", "known_error": "On molecular and organic crystals with hydrogen in our tests, none with a Hubbard U, it put 14 formation energies 0.1 eV per atom below their measured enthalpies, and made volumes 5% too small, on average. Its competing phases and elements may have used any of our builds. Put on one zero, their energies agreed within 0.13 meV per atom in nine of ten, but about one magnetic run in fifty ended in another state."}, "notes": ["The values with spin–orbit coupling rest on a further run, with no atom moved. All the others leave it out. In our tests on six compounds, our DFT code and VASP differed by 0.01 eV per atom on average in the coupling's effect on the formation energy.", "The hull is built from a list of measured and predicted phases of these elements, in the same method. Most of those were relaxed by a learned potential and then loosely by DFT, which in a few left the potential's cell as it was.", "Without spin–orbit coupling, which lowers free atoms of Tl, Pb, Bi and Po, the cohesive energy is too high.", "The formation energy leaves out zero-point energy, which matters with so much hydrogen.", "An organic compound can lie far above the hull and still keep, since its bonds change only over high barriers.", "The groups are judged by their atoms' distances, and leave out bonds to metals.", "A label such as H1 counts that element's sites, in the structure's order.", "The formation energy is relative to fcc Pb, H₂ molecules, graphite and O₂ molecules.", "Our list of phases has no other structure of this formula, so none was compared.", "The gap in r²SCAN+rVV10 is typically 20 to 30% too narrow, by our tests.", "With spin–orbit coupling a gap in r²SCAN+rVV10 is usually too narrow, so it needn't be nearer the real one than the gap without."], "values": {"formation_energy_eV_per_atom": -0.558, "energy_above_hull_meV_per_atom": 100, "cohesive_energy_eV_per_atom": 4.75, "band_gap_eV": 3.69, "gap_is_direct": false, "least_direct_gap_eV": 3.7, "density_g_per_cm3": 2.71, "volume_Å3_per_atom": 9.66, "magnetic_order": "none", "formation_energy_with_spin_orbit_eV_per_atom": -0.545, "band_gap_with_spin_orbit_eV": 3.34, "least_direct_gap_with_spin_orbit_eV": 3.36, "covalent_groups_of_non_metals_per_formula_unit": {"C2H3O2": 4, "C8H10O2": 1}, "dimensions_of_bonding": 1, "is_polar": false, "nearest_neighbours_Å": {"H–O": 0.99, "H–C": 1.09, "C–O": 1.25, "C–C": 1.39, "Pb–O": 2.38}, "neighbours": {"Pb": "8 O at 2.38 to 2.98 Å", "H1, H2, H3, H4, H5, H6, H7, H8, H9 and H11": "1 C at 1.09 to 1.10 Å", "H10": "1 O at 0.99 Å, facing 1 O at 1.65 Å (O–H···O 176°)", "C1 and C4": "2 O at 1.25 to 1.28 Å (120 to 121° apart) and 1 C at 1.50 Å", "C2, C3 and C7": "3 H at 1.09 to 1.10 Å and 1 C at 1.50 Å", "C5": "1 H at 1.09 Å and 2 C at 1.39 Å (C–C–C 121°)", "C6": "3 C (1 at 1.39, 1 at 1.40 and 1 at 1.50 Å)", "C8": "1 O at 1.36 Å and 2 C at 1.39 and 1.40 Å", "O1 and O2": "1 C at 1.25 to 1.27 Å and 2 Pb at 2.51 to 2.98 Å", "O3": "1 C at 1.28 Å and 1 Pb at 2.38 Å (C–O–Pb 100°)", "O4": "1 C at 1.27 Å and 2 Pb at 2.50 and 2.61 Å", "O5": "1 H at 0.99 Å, 1 C at 1.36 Å and 1 Pb at 2.98 Å (C–O–Pb 101°)"}, "shortest_distances_of_other_pairs_Å": {"Pb–C": 2.89}, "lowest_mixture_of_other_formulas": [{"formula": "CH4", "space_group": "I-43m", "share_of_atoms": 0.283, "formation_energy_eV_per_atom": -0.258, "structure_is_from": "the Materials Project"}, {"formula": "H2O", "space_group": "R-3", "share_of_atoms": 0.28, "formation_energy_eV_per_atom": -1.067, "structure_is_from": "the Materials Project"}, {"formula": "C", "share_of_atoms": 0.237}, {"formula": "Pb3(CO3)2(OH)2", "space_group": "C2", "share_of_atoms": 0.2, "formation_energy_eV_per_atom": -1.428, "structure_is_from": "our own calculations"}], "energy_above_that_mixture_meV_per_atom": 100}, "structure": {"cell": {"a": 7.42, "b": 7.448, "c": 10.014, "alpha": 93.65, "beta": 100.36, "gamma": 115.95}, "sites": [["Pb", "2i", 0.2078, 0.3639, 0.0552], ["H", "2i", 0.0616, 0.9761, 0.4152], ["H", "2i", 0.0385, 0.1666, 0.3295], ["H", "2i", 0.1273, 0.6185, 0.3261], ["H", "2i", 0.1315, 0.6677, 0.5024], ["H", "2i", 0.272, 0.1492, 0.3519], ["H", "2i", 0.2509, 0.471, 0.6415], ["H", "2i", 0.2815, 0.837, 0.7267], ["H", "2i", 0.3198, 0.845, 0.4273], ["H", "2i", 0.3254, 0.985, 0.8844], ["H", "2i", 0.3646, 0.2689, 0.7561], ["H", "2i", 0.467, 0.0431, 0.1633], ["C", "2i", 0.019, 0.9215, 0.1971], ["C", "2i", 0.1053, 0.0615, 0.3321], ["C", "2i", 0.2281, 0.6839, 0.4292], ["C", "2i", 0.3127, 0.6985, 0.903], ["C", "2i", 0.36, 0.4848, 0.5787], ["C", "2i", 0.3654, 0.5868, 0.4663], ["C", "2i", 0.3691, 0.8811, 0.8335], ["C", "2i", 0.492, 0.3984, 0.6122], ["O", "2i", 0.1216, 0.9471, 0.1073], ["O", "2i", 0.1274, 0.5936, 0.9101], ["O", "2i", 0.165, 0.222, 0.8247], ["O", "2i", 0.4492, 0.6488, 0.9563], ["O", "2i", 0.4904, 0.2986, 0.7219]], "relaxed_in": "r²SCAN+rVV10", "before_relaxation": {"source": "a measured one from the Crystallography Open Database", "space_group": "P-1", "cell": {"a": 7.49, "b": 7.553, "c": 10.252, "alpha": 93.04, "beta": 100.79, "gamma": 116.38}, "sites": [["Pb", "2i", 0.2056, 0.3621, 0.0468], ["H", "2i", 0.0301, 0.9826, 0.4002], ["H", "2i", 0.0509, 0.1658, 0.3216], ["H", "2i", 0.1344, 0.6074, 0.3366], ["H", "2i", 0.1526, 0.6732, 0.4914], ["H", "2i", 0.24, 0.1172, 0.3588], ["H", "2i", 0.272, 0.4841, 0.6303], ["H", "2i", 0.2896, 0.838, 0.7411], ["H", "2i", 0.3133, 0.8199, 0.4145], ["H", "2i", 0.3466, 0.978, 0.8808], ["H", "2i", 0.3784, 0.2644, 0.7409], ["H", "2i", 0.482, 0.0635, 0.1668], ["C", "2i", 0.0132, 0.9212, 0.1992], ["C", "2i", 0.0903, 0.0587, 0.3316], ["C", "2i", 0.23, 0.6797, 0.423], ["C", "2i", 0.3154, 0.699, 0.9046], ["C", "2i", 0.3647, 0.4909, 0.5766], ["C", "2i", 0.3672, 0.5861, 0.4637], ["C", "2i", 0.3723, 0.8784, 0.8338], ["C", "2i", 0.493, 0.4059, 0.6129], ["O", "2i", 0.1191, 0.9553, 0.1145], ["O", "2i", 0.1324, 0.6005, 0.9142], ["O", "2i", 0.1663, 0.2264, 0.8249], ["O", "2i", 0.449, 0.6463, 0.9543], ["O", "2i", 0.4961, 0.3164, 0.7257]]}}, "measured": ["Measured at 100 K: a = 7.490 Å, b = 7.553 Å, c = 10.252 Å, α = 93.04°, β = 100.79° and γ = 116.38° (Lyczko and Bak, Acta Crystallographica E, 2008; COD 2219664). The relaxed volume is 4.2% smaller. In the measured cell, the relaxed fractional coordinates put every atom but H within 0.13 Å of its measured place, and every H within 0.29 Å. A measured place of H is often rough, above all where it was found with X-rays, which hardly see H and put it too near the atom that it is bonded to."], "notes_on_the_results": {"notes": ["DFT reaches this structure both by itself and after a learned potential has taken the relaxation's first steps. No distortion of lower symmetry was looked for, except any that an order of spins or orbitals brings, so the crystal may be unstable against one.", "Through its 8 O, Pb shares edges with 3 Pb. That count leaves out C.", "The strongest bonds, judged by their lengths, form chains and separate C₈H₁₀O₂ groups, and the shortest contact between those is H–O at 1.65 Å. Between atoms other than H it is O–O at 2.64 Å.", "No moments survive from a start with parallel spins.", "The band gap is indirect, from a point near k = (−0.39, 0.17, 0.25) to a point near k = (0.11, 0.4, 0.25). The least direct gap lies at a point near k = (0.11, 0.4, 0.25). Here k is in the reciprocal axes of the conventional cell."]}, "run_times": {"relaxation_and_ground_state": ["The learned potential PET-MAD, first guess at the structure, which DFT may not use (50 atoms): 48 s on 4 vCPUs (AMD EPYC).", "Our DFT code, r²SCAN+rVV10 single point, 3 runs (50 atoms, 18 k-points): from 7 s to 10 s (spin-polarised) on 16 vCPUs, summing to 26 s.", "Our DFT code, r²SCAN+rVV10 relaxation, 4 runs (50 atoms): from 9 s (18 k-points, 2 steps) to 23 s (18 k-points, 14 steps) on 16 vCPUs, summing to 66 s.", "Our DFT code, r²SCAN+rVV10 single point with band energies, 3 runs (50 atoms, 18 k-points): from 19 s (bands at 88 k-points) to 23 s (bands at 30 k-points) on 16 vCPUs, summing to 62 s.", "Our DFT code, r²SCAN+rVV10+SOC single point with band energies, 2 runs (50 atoms, 18 k-points): 20 s (bands at 13 k-points) and 20 s (with a search for the band edges over many further k-points) on 16 vCPUs (AMD EPYC).", "Together these used 55 vCPU-minutes."]}}